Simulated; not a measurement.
{"formula": "CdSnAsP", "space_group": "R3m", "property": "Seebeck coefficient against doping and temperature", "of": {"carriers": "electrons"}, "method": {"name": "Boltzmann equation at a constant relaxation time, on HSE06's bands with spin–orbit coupling, as our own script fitted them to its levels and r²SCAN's", "program": "The DFT code and BoltzTraP2 26.3.1", "known_error": "In our tests on five undoped semimetals at 300 K, it had the wrong sign in two, and missed the measured coefficients by 8 to 79 μV/K, while it gave another, Fe₂VAl, a false gap of about 1 eV. In later tests with the DFT code on ScAs and WSi₂, whose bands overlap by over 1 eV, it had the right signs, and missed their small coefficients by up to 7 μV/K. In our tests on 16 doped crystals with gaps under 1 eV in r²SCAN, it missed 66 measured coefficients by 20 μV/K in the median, and nine in ten by under 70."}, "notes": ["BoltzTraP2 interpolated the bands from 329 k-points that symmetry leaves distinct, and misses further points near the edges by about 2 meV.", "The undoped values hang on the gap, and the coefficient above all on the assumption that electrons and holes have the same relaxation time.", "Each mass is that of one parabolic band with as many electrons and the same conductivity or Seebeck coefficient. Those are of the electrons alone, and count the undoped crystal's own among them.", "The values without an axis are for grains of all orientations side by side.", "While one sign of carrier conducts, the coefficient depends on how the relaxation time changes with energy, and not on its length. The second set of values has scattering in proportion to the density of states, which in doped crystals missed measurements by more, nearly always falling short, and sometimes had the wrong sign.", "Doping only moves the Fermi level in the static crystal's bands, which is crude at 10²¹ per cm³. Phonon drag and polarons are left out, and whether the crystal can be so doped or so heated isn't calculated."], "caution": "Some of these results are doubtful; see the notes after them.", "values": {"net_doping_per_cm3": [1e+18, 1e+19, 1e+20, 1e+21], "seebeck_coefficient_microvolt_per_K": {"300 K": [-51, -129, -26, null], "600 K": [-35, -68, -61, null], "900 K": [-33, -50, -98, null]}, "seebeck_coefficient_with_scattering_by_density_of_states_microvolt_per_K": {"300 K": [-186, -159, 3, null], "600 K": [-140, -129, -7, null], "900 K": [-108, -101, -25, null]}, "seebeck_coefficient_by_axis_microvolt_per_K": {"a": {"300 K": [-49, -128, -27, null], "600 K": [-34, -68, -63, null], "900 K": [-31, -50, -98, null]}, "c": {"300 K": [-59, -132, -17, null], "600 K": [-42, -71, -48, null], "900 K": [-41, -55, -96, null]}}, "conductivity_over_relaxation_time_1e18_per_ohm_m_s": {"300 K": [0.9, 1.5, 14, null], "600 K": [3.2, 3.6, 13, null], "900 K": [6.0, 6.3, 13, null]}, "conductivity_over_relaxation_time_by_axis_1e18_per_ohm_m_s": {"a": {"300 K": [1.2, 1.9, 18, null], "600 K": [4.1, 4.6, 17, null], "900 K": [7.7, 8.1, 17, null]}, "c": {"300 K": [0.41, 0.69, 5.4, null], "600 K": [1.4, 1.6, 5.2, null], "900 K": [2.5, 2.6, 5.3, null]}}, "undoped_seebeck_coefficient_microvolt_per_K": {"300 K": -33, "600 K": -31, "900 K": -31}, "undoped_seebeck_coefficient_with_scattering_by_density_of_states_microvolt_per_K": {"300 K": -185, "600 K": -141, "900 K": -108}, "undoped_seebeck_coefficient_by_axis_microvolt_per_K": {"a": {"300 K": -31, "600 K": -29, "900 K": -29}, "c": {"300 K": -42, "600 K": -38, "900 K": -39}}, "undoped_conductivity_over_relaxation_time_1e18_per_ohm_m_s": {"300 K": 0.87, "600 K": 3.2, "900 K": 6.0}, "undoped_conductivity_over_relaxation_time_by_axis_1e18_per_ohm_m_s": {"a": {"300 K": 1.1, "600 K": 4.1, "900 K": 7.7}, "c": {"300 K": 0.39, "600 K": 1.4, "900 K": 2.5}}, "undoped_carriers_of_each_sign_per_cm3": {"300 K": 4.9e+18, "600 K": 1.6e+19, "900 K": 3e+19}, "fermi_level_above_the_conduction_band_bottom_eV": {"300 K": [0.0, 0.03, 0.29, null], "600 K": [0.03, 0.05, 0.28, null], "900 K": [0.06, 0.08, 0.26, null]}, "conductivity_mass_in_electron_masses": {"300 K": [0.24, 0.23, 0.21, null], "600 K": [0.2, 0.2, 0.21, null], "900 K": [0.2, 0.2, 0.22, null]}, "seebeck_mass_in_electron_masses": {"300 K": [0.39, 0.36, 0.19, null], "600 K": [0.27, 0.26, 0.23, null], "900 K": [0.25, 0.25, 0.28, null]}, "highest_power_factor_over_relaxation_time_1e10_W_per_m_K2_s": {"300 K": 3.8, "600 K": 16, "900 K": 35}, "doping_at_that_power_factor_per_cm3": {"300 K": 3e+20, "600 K": 3e+20, "900 K": 3e+20}, "seebeck_coefficient_at_that_power_factor_microvolt_per_K": {"300 K": -36, "600 K": -70, "900 K": -97}, "with_a_coefficient_of_at_least_100_microvolt_per_K": {"highest_power_factor_over_relaxation_time_1e10_W_per_m_K2_s": {"300 K": 3.3}, "doping_at_that_power_factor_per_cm3": {"300 K": 2e+19}, "seebeck_coefficient_at_that_power_factor_microvolt_per_K": {"300 K": -108}}, "gap_of_these_bands_eV": 0.05}, "structure": {"cell": {"a": 4.238, "c": 20.658}, "sites": [["Cd", "3a", 0, 0, 0], ["Sn", "3a", 0, 0, 0.4784], ["As", "3a", 0, 0, 0.8662], ["P", "3a", 0, 0, 0.3597]], "relaxed_in": "r²SCAN+rVV10", "starting_structure": "a calculated one from the Alexandria database"}, "ground_state": {"method": "r²SCAN+rVV10", "program": "dft", "energy_above_hull_meV_per_atom": 48, "magnetic_order": "none"}, "notes_on_the_results": {"notes": ["The bands are r²SCAN's, corrected by a fit to HSE06's own levels at 78 k-points. Near the edges the fit misses a point that is left out of it by about 18 meV, on average.", "The bands have a gap of 0.05 eV, against an overlap of 0.05 eV in r²SCAN with spin–orbit coupling. A narrow gap or an overlap can change much with the method, and these results with it.", "Within 0.3 eV of their bottom, the conduction bands have minima at Γ (one valley). Near the valence band's top the fit misses one of HSE06's own levels by 56 meV.", "If the real crystal has a gap, even HSE06 may leave it too narrow or closed, since the structure was relaxed without one, which can move the bonds that set it.", "The undoped crystal's own electrons and holes change the coefficient by 10 μV/K or more up to 10¹⁹ per cm³ at 300 K, up to 10¹⁹ at 600 K and up to 10¹⁹ at 900 K, and the second set's often at heavier doping and lower temperature too. Those values hang on the gap, and on giving electrons and holes the same relaxation time.", "A null Seebeck coefficient at one doping is where the Fermi level would lie over 0.5 eV beyond the gap, which wasn't calculated.", "The highest power factor is sought among the dopings of 10¹⁷ to 10²¹ per cm³ that give the coefficient the carriers' own sign, and leave the Fermi level within 0.5 eV of the gap. At 300, 600 and 900 K it is still rising at one of those limits. At 300, 600 and 900 K its coefficient is under 100 μV/K in size, so the carriers' own conduction of heat would leave a poor thermoelectric.", "The remaining notes are on the crystal's structure and ground state.", "Another structure of this formula, one from OQMD in space group Cc, lies 46 meV per atom below the crystal.", "The ground state's bands, in r²SCAN+rVV10, touch or overlap only slightly, and that functional can close a real gap."]}, "run_times": {"this_property": ["r²SCAN single point, 2 runs (4 atoms): 7 s (108 k-points) and 35 s (2,048 k-points) on 4 vCPUs (Intel Xeon).", "r²SCAN single point with band energies, 2 runs (4 atoms, 500 k-points): 12 s (bands at 21 k-points) and 22 s (bands at 213 k-points) on 4 vCPUs (Intel Xeon).", "r²SCAN single point with band energies (4 atoms, 500 k-points, bands at 664 k-points): 16 s on 16 vCPUs (Intel Xeon).", "r²SCAN+SOC single point with band energies, 5 runs (4 atoms, 500 k-points): from 10 s (bands at 13 k-points) to 22 s (bands at 106 k-points) on 16 vCPUs, summing to 79 s.", "r²SCAN+SOC single point with band energies (4 atoms, 500 k-points, bands at 10 k-points): 38 s on 4 vCPUs (Intel Xeon).", "Gaussian-process model of a hybrid's correction to the bands, 4 runs: 2 s each on 4 vCPUs (AMD EPYC), summing to 8 s.", "HSE06+SOC single point with band energies, 3 runs (4 atoms, 64 k-points, light settings): from 97 s (bands at 28 k-points) to 2.5 min (bands at 20 k-points) on 16 vCPUs (Intel Xeon), summing to 6.5 min.", "BoltzTraP2, band interpolation and Boltzmann transport (4 atoms, 8 bands, 329 irreducible k-points): 19 s on 4 vCPUs (AMD EPYC).", "BoltzTraP2, band interpolation and search for valleys (4 atoms, 8 bands, 329 irreducible k-points): 18 s on 4 vCPUs (AMD EPYC).", "Together these used 2.3 vCPU-hours."]}}